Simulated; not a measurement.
{"formula": "VAl3", "space_group": "I4/mmm", "property": "relaxed structure and ground state", "method": {"name": "r²SCAN+D4", "program": "dft", "in_general": "The crystal is relaxed with density functional theory in a plane-wave PAW code, using r²SCAN+D4, with spin. That is r²SCAN, a meta-GGA functional, with the D4 correction for dispersion forces. DFT starts from a learned potential's guess (PET-MAD or PET-OMat) where that lies near the starting structure, and from the starting structure too where the guess goes far. A few collinear magnetic orders are tried wherever a moment survives, and the relaxation keeps the starting symmetry unless such an order lowers it. All this is at 0 K, for perfectly ordered crystals, without zero-point energy, spin–orbit coupling or a Hubbard U. D4 adds an attraction between pairs of atoms, whose strength goes by their elements, their numbers of neighbours and their estimated charges, and a term for triples. For many elements the pairs' strength can change abruptly with the number of neighbours, which put steps of up to 40 meV per atom in the energies of their measured crystals as we scaled the cells. Such steps turned up with Be, Na, Mg, K, Ca, Cr, Mn, Fe, Co, Ni, Rb, Sr, Tc, Ru, Pd, In, Sn, Cs, Ba, Eu, Re, Os, Tl and Pb, though seldom with some of them. Smaller ones, of up to about 7 meV per atom, also turned up with some of the other elements, most often Mo and W."}, "values": {"volume_Å3_per_atom": 14.3, "density_g_per_cm3": 3.83, "formation_energy_eV_per_atom": -0.344, "band_gap_eV": 0.0, "magnetic_order": "none"}, "structure": {"cell": {"a": 3.733, "c": 8.214}, "sites": [["V", "2a", 0, 0, 0], ["Al", "2b", 0, 0, 0.5], ["Al", "4d", 0, 0.5, 0.25]], "relaxed_in": "r²SCAN+D4", "starting_structure": "a calculated one from the Materials Project", "before_relaxation": {"space_group": "I4/mmm", "cell": {"a": 3.741, "c": 8.238}, "sites": [["V", "2a", 0, 0, 0], ["Al", "2b", 0, 0, 0.5], ["Al", "4d", 0, 0.5, 0.25]]}}, "notes_on_the_results": {"notes": ["Relaxed VAl₃: space group I4/mmm, 4 atoms in the primitive cell, 14.30 Å³ per atom, 3.83 g/cm³", "Neighbours: V has 12 Al (4 at 2.64 and 8 at 2.77 Å) [cuboctahedron]. Al1 has 4 V at 2.64 Å and 8 Al at 2.77 Å [cuboctahedron]. Al2 has 8 Al (4 at 2.64 and 4 at 2.77 Å) and 4 V at 2.77 Å [cuboctahedron]. The shortest V–V distance is 3.73 Å.", "Formation energy: −0.344 eV per atom, from bcc V (space group Im-3m) and fcc Al (space group Fm-3m).", "Magnetism: no moments. No lower state came from starting with parallel or opposed spins.", "Band gap (r²SCAN+D4): none, as the valence and conduction bands overlap, by at least 0.14 eV. The density of states at the Fermi level, averaged over about 0.1 eV, is 0.17 per eV per atom."]}, "run_times": {"this_calculation": ["r²SCAN+D4 single point, 8 runs: from 3 s (4 atoms, 147 k-points, spin-polarised) to 6 s (8 atoms, 300 k-points, spin-polarised, light settings) on 4 vCPUs (AMD EPYC), summing to 34 s.", "r²SCAN+D4 relaxation (4 atoms, 600 k-points, 5 steps): 4 s on 4 vCPUs (AMD EPYC).", "r²SCAN+D4 relaxation (4 atoms, 3,888 k-points, 4 steps): 8 s on 16 vCPUs (AMD EPYC).", "r²SCAN+D4 single point with band energies, 3 runs (4 atoms, 864 k-points): from 3 s (bands at 17 k-points) to 5 s (bands at 336 k-points) on 4 vCPUs (AMD EPYC), summing to 11 s.", "r²SCAN+D4 single point with band energies (4 atoms, 864 k-points, bands at 1,223 k-points): 5 s on 16 vCPUs (AMD EPYC).", "Together these used 6.7 vCPU-minutes."]}}